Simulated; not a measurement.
{"formula": "Y4ZrAg5", "space_group": "P4/mmm", "property": "a calculation that gave no result", "of": {"calculation": "magnetocrystalline anisotropy", "settings": {"functional": "r2SCAN", "self-consistent": false}}, "method": {"name": "magnetocrystalline anisotropy, for the crystal as relaxed in r²SCAN", "program": "dft"}, "notes": ["The remaining notes are on the crystal's structure and ground state.", "r²SCAN can give a metal moments that are too large, or that the real one lacks, and can choose the wrong order."], "structure": {"cell": {"a": 3.594, "c": 17.851}, "sites": [["Y", "2g", 0, 0, 0.1921], ["Y", "2g", 0, 0, 0.3973], ["Zr", "1a", 0, 0, 0], ["Ag", "1d", 0.5, 0.5, 0.5], ["Ag", "2h", 0.5, 0.5, 0.0893], ["Ag", "2h", 0.5, 0.5, 0.295]], "relaxed_in": "r²SCAN", "starting_structure": "a calculated one from the Alexandria database"}, "ground_state": {"method": "r²SCAN", "program": "dft", "energy_above_hull_meV_per_atom": 47, "magnetic_order": "ferromagnetic"}, "notes_on_the_results": {"notes": ["The anisotropy is not settled, since the spins' response to spin–orbit coupling could not be solved."]}, "run_times": {"this_calculation": ["r²SCAN single point with force-theorem magnetic anisotropy, stopped by an error (10 atoms, 363 k-points, spin-polarised): 53 s on 16 vCPUs (Intel Xeon)."]}}